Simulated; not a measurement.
{"formula": "TlScGeBr6", "space_group": "P312", "property": "electric field gradients and quadrupole couplings", "method": {"name": "r²SCAN+rVV10", "program": "dft", "known_error": "In our tests on 74 crystals, 83 quadrupole couplings of various elements lay typically 10% from the measured ones, and within 25% four times in five, though small ones can be far off."}, "notes": ["The gradients are for atoms at rest. Vzz is the tensor's principal value of largest size. A coupling is the size of eQVzz/h, for the isotope's tabulated quadrupole moment Q (Stone, IAEA, INDC(NDS)-0833, 2021).", "Spin–orbit coupling is left out, which can move the gradients at and beside Tl. In our tests it moved some heavy elements' by next to nothing, and Bi's in Bi₂Se₃ by over half.", "We haven't compared a gradient at Tl with measurement, so the known error doesn't cover it.", "The remaining notes are on the crystal's structure and ground state.", "The gap of a halide in r²SCAN+rVV10 is typically 25 to 35% too narrow, by our tests."], "values": {"sites": {"Tl": {"Vzz_1e21_V_per_m2": -1.64, "asymmetry": 0.0}, "Sc": {"Vzz_1e21_V_per_m2": -0.27, "asymmetry": 0.0, "isotope": "45Sc", "quadrupole_coupling_size_MHz": 1.44, "highest_NQR_line_MHz": 0.309}, "Ge": {"Vzz_1e21_V_per_m2": -0.096, "asymmetry": 0.0, "isotope": "73Ge", "quadrupole_coupling_size_MHz": 0.453, "highest_NQR_line_MHz": 0.076}, "Br": {"Vzz_1e21_V_per_m2": -15.0, "asymmetry": 0.32, "Vzz_axis": "at 85° to its shortest bond (to Sc)", "isotope": "79Br", "quadrupole_coupling_size_MHz": 112, "highest_NQR_line_MHz": 56.9}}}, "structure": {"cell": {"a": 7.064, "c": 6.893}, "sites": [["Tl", "1a", 0, 0, 0], ["Sc", "1d", "1/3", "2/3", 0.5], ["Ge", "1f", "2/3", "1/3", 0.5], ["Br", "6l", 0.0139, 0.3797, 0.2742]], "relaxed_in": "r²SCAN+rVV10", "starting_structure": "a calculated one from the Alexandria database"}, "ground_state": {"method": "r²SCAN+rVV10", "program": "dft", "energy_above_hull_meV_per_atom": 35, "magnetic_order": "none"}, "notes_on_the_results": {"notes": ["By Löwdin's projections, Br's p orbital along the axis of Vzz holds 1.90 electrons, and the two across it 1.73 each on average. These counts move charge from anions to cations, so they compare only between sites with like neighbours, and to about 0.03 electron. In our tests an imbalance of under 0.2 electron followed the gradient poorly."]}, "run_times": {"this_property": ["r²SCAN+rVV10 single point with electric field gradients (9 atoms, 150 k-points): 34 s on 4 vCPUs (Intel Xeon).", "r²SCAN+rVV10 single point (9 atoms, 150 k-points): 26 s on 4 vCPUs (Intel Xeon).", "Together these used 4.0 vCPU-minutes."]}}